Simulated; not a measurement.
{"formula": "PdGeS3", "space_group": "C2/m", "property": "point defect", "of": {"defect": "Pd vacancy"}, "method": {"name": "HSE06 supercell at one k-point, with the atoms held where r²SCAN+rVV10 left them after a search in PBEsol, and corrected for its size", "program": "VASP 6.6.1, with our DFT code for the band gap and the permittivities, and pydefect 0.10.1 for the correction", "known_error": "This sort of defect wasn't checked systematically, but donors' levels deeper than 0.1 eV were 0.3 eV from measured ones on average, and anion vacancies' 0.5 eV."}, "notes": ["Charges from +2 to −2 were calculated, in a supercell of 50 atoms whose images lie 9.9 Å apart. There, at one mean-value k-point, away from Γ, VASP relaxed 30 defect structures with PBEsol, and then, with r²SCAN+rVV10, the best at each charge that the defect held. A relaxation stops, often at its first step in the second functional, once it is predicted to gain under 4 meV more in the first or 8 meV in the second, and that gain is counted. One that runs out of steps may have up to 50 meV left. The size correction (after Kumagai and Oba) uses a static permittivity of 5.9 to 11.2 by axis.", "VASP then ran HSE06 on six of the defect's structures and on the perfect cell, with the atoms held. Those are the states that were stable in r²SCAN or might become so, and the hybrid hasn't tested any other charge. The valence-band top is the perfect cell's highest level, moved by r²SCAN's step from its k-point to the true top, and the gap of 2.2 eV is HSE06's by our DFT code.", "The remaining notes are on the crystal's structure and ground state.", "The gap in r²SCAN+rVV10 is typically 20 to 30% too narrow, by our tests."], "caution": "Some of these results are doubtful; see the notes after them.", "values": {"host_band_gap_eV": 2.23, "stable_charges": [2, 1, 0, -1, -2], "transition_levels": [{"charges": "+2/+1", "above_valence_band_eV": 0.28, "below_conduction_band_eV": 1.95}, {"charges": "+1/0", "above_valence_band_eV": 0.28, "below_conduction_band_eV": 1.95}, {"charges": "0/-1", "above_valence_band_eV": 1.01, "below_conduction_band_eV": 1.22}, {"charges": "-1/-2", "above_valence_band_eV": 1.32, "below_conduction_band_eV": 0.91}]}, "structure": {"cell": {"a": 14.185, "b": 3.462, "c": 9.102, "beta": 106.76}, "sites": [["Pd", "4i", 0.1137, 0, 0.4724], ["Ge", "4i", 0.4145, 0, 0.1917], ["S", "4i", 0.1289, 0, 0.9679], ["S", "4i", 0.3227, 0, 0.3543], ["S", "4i", 0.4221, 0, 0.7073]], "relaxed_in": "r²SCAN+rVV10", "starting_structure": "a calculated one from the Materials Project"}, "ground_state": {"method": "r²SCAN+rVV10", "program": "our DFT code", "energy_above_hull_meV_per_atom": 0, "magnetic_order": "none"}, "notes_on_the_results": {"notes": ["A hybrid can put a charge's structures and spins in another order than r²SCAN+rVV10 does, and tends to favour bonds between anions. So any other one that r²SCAN+rVV10 had relaxed was to be repeated too, if by r²SCAN+rVV10's differences of energy it would come within 0.2 eV of being stable in HSE06, or within 0.8 eV where it has more such bonds than r²SCAN+rVV10's choice. That added three runs, at a charge of +2 and 0. For the charge of 0, a state with two more such bonds lies 0.02 eV below the first one that HSE06 ran, and takes its place. r²SCAN+rVV10 had put it about as low as its own choice.", "As the Fermi level rises through the gap, the defect's charge goes from +2 to +1, then 0, then −1, then −2. (+2/+1) lies 0.28 eV above the valence-band top and 1.95 eV below the conduction-band bottom. (+1/0) lies 0.28 eV above the valence-band top and 1.95 eV below the conduction-band bottom. (0/−1) lies 1.01 eV above the valence-band top and 1.22 eV below the conduction-band bottom. (−1/−2) lies 1.32 eV above the valence-band top and 0.91 eV below the conduction-band bottom.", "Counting from the valence-band top, the study from r²SCAN+rVV10's energies, in the same gap, has (+2/+1) at 0.02 eV; (+1/0) at 0.44 eV; (0/−1) at 0.81 eV; (−1/−2) at 1.44 eV.", "At a charge of −2, its 4 nearest S (at first 2.34 Å away) move about 0.05 Å outwards. At a charge of −1, with one unpaired electron and 70% of the atoms' spin on two S, its 4 nearest S (at first 2.34 Å away) move about 0.05 Å inwards. At a charge of 0, one S atom nearby moves 2.5 Å, into the empty site, and then has 3 S at 2.15 to 2.36 Å. At a charge of +1, with one unpaired electron and 64% of the atoms' spin on two S, one S atom nearby moves 2.8 Å, into the empty site, and then has 2 S at 2.04 to 2.11 Å. At a charge of +2, its 4 nearest S (at first 2.34 Å away) move about 0.4 Å inwards, and 4 atoms have between them formed 2 S–S bonds of 2.09 Å.", "At a charge of 0 or above, the vacancy's holes can bond the anions around it in many ways. So further starting structures brought those anions together, or moved one towards the empty site. The most promising new structures, if any, were also relaxed in r²SCAN+rVV10, and count where it finds them clearly lower. A still lower one isn't ruled out. That near the valence-band top, and at so high a charge, (+2/+1) may not lie in the gap at all, given the error of the correction for the cell's size.", "At a charge of 0 it has in effect become S on Pd's site beside a vacancy of S. No barrier to that change was calculated, so a plain vacancy may persist, with other levels. Only the nearest neighbours are listed, so longer bonds may be left out.", "The charge +1 is stable by only 0.01 eV, which is within this method's error, so it may not be stable at all."]}, "run_times": {"this_property": ["Our DFT code, r²SCAN single point, 2 runs (10 atoms): 12 s (60 k-points) and 22 s (225 k-points) on 4 vCPUs (AMD EPYC).", "Our DFT code, r²SCAN single point with band energies (10 atoms, 60 k-points, bands at 104 k-points): 7 s on 16 vCPUs (AMD EPYC).", "Our DFT code, r²SCAN single point with band energies, 3 runs (10 atoms): from 9 s (96 k-points, bands at 4 k-points) to 12 s (60 k-points, bands at 52 k-points) on 4 vCPUs (AMD EPYC), summing to 33 s.", "Our DFT code, HSE06 single point with band energies (10 atoms, 81 k-points, bands at 5 k-points): 1.8 min on 16 vCPUs (AMD EPYC).", "Our DFT code, r²SCAN DFPT Γ-point phonons, permittivity and Born charges with their ground state (10 atoms, 81 k-points, 192-point k-mesh for the density and further k-points of its own for the field's response): 65 s on 16 vCPUs (AMD EPYC).", "pydefect, finite-size charge corrections, 40 runs: 2 to 5 s each on 4 vCPUs, summing to 1.9 min.", "Its runs, timed or not, include those on the perfect crystal, and the semilocal search for the defect's structures."]}}